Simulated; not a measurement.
{"formula": "Li2CrPoO6", "space_group": "R3", "property": "relaxed structure and formation energy", "method": {"name": "r²SCAN", "program": "our DFT code", "known_error": "On oxides and halides in our tests, it missed measured formation enthalpies by 0.07 eV per atom and volumes by 1% on average."}, "notes": ["DFT took every step of the relaxation. No distortion of lower symmetry was looked for, except any that an order of spins or orbitals brings, so the crystal may be unstable against one.", "The values with spin–orbit coupling rest on a further run, with no atom moved. All the others leave it out. In our tests on six compounds, our DFT code and VASP differed by 0.01 eV per atom on average in the coupling's effect on the formation energy.", "The hull is built from a list of measured and predicted phases of these elements, in the same method. Most of those were relaxed by a learned potential and then loosely by DFT, which in a few left the potential's cell as it was.", "In our tests the cohesive energies of 22 transition metals missed by 0.4 eV per atom on average, and a compound carries its elements' errors in proportion.", "Without spin–orbit coupling, which lowers free atoms of Tl, Pb, Bi and Po, the cohesive energy is too high.", "The density takes Po's mass number as 209.", "A label such as Li1 counts that element's sites, in the structure's order.", "Our list of phases has no other structure of this formula, so none was compared.", "Nearly all the compounds of Po from which the hull is built are copies of like elements' compounds, so a missing competing phase is likelier than usual.", "Polonium has no stable isotope, so this crystal is radioactive."], "caution": "Some of these results are doubtful; see the notes after them.", "values": {"formation_energy_eV_per_atom": -1.65, "energy_above_hull_meV_per_atom": 177, "cohesive_energy_eV_per_atom": 4.24, "band_gap_eV": 1.65, "gap_is_direct": false, "least_direct_gap_eV": 1.77, "density_g_per_cm3": 5.52, "volume_Å3_per_atom": 11.15, "magnetic_order": "none", "kind_of_order_is_decided_in_this_method": false, "formation_energy_with_spin_orbit_eV_per_atom": -1.592, "band_gap_with_spin_orbit_eV": 1.6, "least_direct_gap_with_spin_orbit_eV": 1.71, "dimensions_of_bonding": 3, "is_polar": true, "nearest_neighbours_Å": {"Cr–O": 1.65, "Li–O": 1.95, "Po–O": 2.03}, "neighbours": {"Li1": "6 O (3 at 2.07 and 3 at 2.20 Å) [LiO₆ octahedron, angles 78 to 99°]", "Li2": "6 O (3 at 1.95 and 3 at 2.40 Å) [LiO₆ octahedron, uneven bonds, angles 74 to 109°]", "Cr": "6 O (3 at 1.65 and 3 at 2.11 Å)", "Po": "6 O (3 at 2.03 and 3 at 2.62 Å)", "O1": "1 Cr at 1.65 Å, 2 Li at 2.20 and 2.40 Å and 1 Po at 2.62 Å", "O2": "2 Li at 1.95 and 2.07 Å, 1 Po at 2.03 Å and 1 Cr at 2.11 Å"}, "shortest_distances_of_other_pairs_Å": {"Li–Cr": 2.91, "Li–Po": 3.05, "Li–Li": 3.65, "Cr–Po": 3.77}, "lowest_mixture_of_other_formulas": [{"formula": "Li2CrO4", "space_group": "R-3", "share_of_atoms": 0.7, "formation_energy_eV_per_atom": -2.143, "structure_is_from": "the Materials Project"}, {"formula": "PoO2", "space_group": "Pbca", "share_of_atoms": 0.3, "formation_energy_eV_per_atom": -1.09, "structure_is_by_analogy": true}], "energy_above_that_mixture_meV_per_atom": 177}, "structure": {"cell": {"a": 5.175, "c": 14.423}, "sites": [["Li", "3a", 0, 0, 0], ["Li", "3a", 0, 0, 0.4781], ["Cr", "3a", 0, 0, 0.2015], ["Po", "3a", 0, 0, 0.7089], ["O", "9b", -0.0065, 0.287, 0.2486], ["O", "9b", 0.0414, 0.6633, 0.7652]], "relaxed_in": "r²SCAN", "before_relaxation": {"source": "a guess, made by putting other elements into another crystal's structure, with its cell estimated from like compounds, by learned potentials and a fit to DFT's volumes", "space_group": "R3", "cell": {"a": 5.178, "c": 14.478}, "sites": [["Li", "3a", 0, 0, 0], ["Li", "3a", 0, 0, 0.4917], ["Cr", "3a", 0, 0, 0.2108], ["Po", "3a", 0, 0, 0.7093], ["O", "9b", 0.0455, 0.3416, 0.2854], ["O", "9b", 0.0455, 0.7007, 0.7846]]}}, "notes_on_the_results": {"notes": ["The crystal's relaxation moved far from the starting structure.", "Through its 6 O, Li1 shares a face with 1 Cr, edges with 3 Po, and corners with 6 Li (Li–O–Li 123 to 130°) and 3 Cr. Through its 6 O, Li2 shares a face with 1 Po, edges with 3 Cr, and corners with 6 Li (Li–O–Li 123 to 130°) and 3 Po. Through its 6 O, Cr shares a face with 1 Li, edges with 3 Li, and corners with 3 Li and 6 Po. Through its 6 O, Po shares a face with 1 Li, edges with 3 Li, and corners with 3 Li and 6 Cr.", "The formation energy is relative to bcc Li, antiferromagnetic bcc Cr, simple cubic Po and O₂ molecules.", "The PoO₂ in the mixture lies 73 meV per atom below a measured form, which is in space group Fm-3m (COD 1534201).", "A rougher run with a net moment of 1 μB held in the primitive cell lay 33 meV per atom lower, so a state with moments probably lies lower. In the run that had moments, the largest on an atom was 1.19 μB.", "This is the lowest state found from 16 collinear starts. With the two compared states relaxed and with the full k-points, this state lies 806 meV per Cr below parallel spins.", "The band gap is indirect, from a point near k = (0.25, −0.08, 0.05) to a point near k = (0.35, 0.09, 1.45). The least direct gap lies at a point near k = (0.11, 0.24, 0). Here k is in the reciprocal axes of the conventional cell.", "Spin–orbit coupling narrows the gap in r²SCAN little, if at all. In our tests on such compounds of Pb, Bi or Po, that gap was typically 20 to 30% narrower than HSE06's, which may itself be too wide."]}, "run_times": {"relaxation_and_ground_state": ["Our DFT code, r²SCAN single point, 13 runs: from 11 s (10 atoms, 5×5×5 k-mesh, light settings) to 84 s (10 atoms, 200 k-points, spin-polarised, light settings) on 4 vCPUs (Intel Xeon), summing to 8.3 min.", "Our DFT code, r²SCAN single point, 14 runs (spin-polarised): from 7 s (20 atoms, 64 k-points, light settings) to 70 s (40 atoms, 64 k-points, light settings) on 16 vCPUs, summing to 7.2 min.", "Our DFT code, r²SCAN relaxation, 7 runs: from 9 s (10 atoms, 196 k-points, 2 steps) to 20 min (20 atoms, 90 k-points, spin-polarised, 28 steps) on 16 vCPUs, summing to 33 min.", "Our DFT code, r²SCAN single point with band energies, 3 runs (10 atoms, 98 k-points): from 20 s (bands at 30 k-points) to 35 s (bands at 92 k-points) on 4 vCPUs (Intel Xeon), summing to 81 s.", "Our DFT code, r²SCAN+SOC single point with band energies (10 atoms, 4×4×4 k-mesh, bands at 13 k-points): 67 s on 4 vCPUs (Intel Xeon).", "Together these used 11 vCPU-hours."]}}